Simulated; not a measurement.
{"material": "amorphous Al₀.₆Mg₀.₄O₀.₉₅N₀.₂₄ on GaN", "family": "amorphous insulators on GaN and silicon carbide", "design": {"channel": "GaN", "host": "Al", "guest": "Mg", "share": 0.4, "nitrogen": 0.2}, "what": "one cell of amorphous Al₀.₆Mg₀.₄O₀.₉₅N₀.₂₄", "formula": "Al36Mg24N14O57", "method": "Quenched from the melt with the learned potential PET-MAD, which also gave the vibrations, and relaxed with its cell in r²SCAN (our DFT code). The gap with vibrations is from one snapshot, so its difference from the gap at rest is noisy. A gap is at Γ. It passes over one filled level for every 20 anions, and up to as many empty ones that are spread over fewer than ten atoms. The optical permittivity is from r²SCAN in VASP.", "check_against_measurements": {"summary": "Barriers for holes were compared with 18 photoemission values from three groups, mostly of simple oxides on GaN. A change of insulator within one group's values was 0.63 eV off, against 1.03 eV for predicting no change, but among the metal oxides alone it was hardly better than predicting no change. Barriers for electrons failed the same check (1.6 eV off, no better than no change), and oxynitrides, the interface's own dipole and the other properties are unchecked.", "properties": {"barrier for holes": {"bar": "missed, with an error in a change of 0.63 eV, where 0.5 was allowed and predicting no change gives 1.03", "least_change_taken_as_resolved": "0.65 eV"}}, "failed": {"barrier for electrons": "an error in a change of 1.63 eV, against a bar of 0.50 and 1.60 for predicting no change"}}, "known_limit": "Against 12 measured cases on GaN and SiC, ten of this method's conduction edges were within about 0.8 eV, as often high as low. MgO's was about 3 eV too low, and that of an oxide of Al and Ti 1.5 eV too high. So a change in the barrier for electrons between insulators was no better than predicting none.", "caveats": ["By our own rule, a cell is partly crystallised if its cations' strongest Bragg peak is over half a perfect crystal's. Glassy ones have 0.15 to 0.4 of it, and some lie between.", "The hybrid's gaps of these glasses can miss those of real films by about 2 eV either way. Silica's is 9.9 eV against a measured 8.9 (Afanas'ev and Stesmans, 2000), and MgO's barriers on GaN are 2.3 eV for holes and 0.1 for electrons, against a measured 1.2 and 2.8 (Supardan and colleagues, 2019)."], "quench_ps": 14.7, "partly_crystallised": false, "density_g_cm3": 2.878, "optical_permittivity_zz": 3.015, "gap_ev": {"r2scan": 2.908, "hse06": 3.767, "dielectric_dependent_pbe0": 5.194, "dielectric_dependent_pbe0_with_vibrations": 4.929}, "cations": {"Al": {"anions_around": 4.111, "median_bond_angstrom": 1.801}, "Mg": {"anions_around": 4.583, "median_bond_angstrom": 2.037}}, "largest_force_left_ev_angstrom": 0.008, "structure_from_learned_potential": {"lattice_angstrom": [[11.553, 0.0, 0.0], [0.0, 11.553, 0.0], [0.0, 0.0, 11.553]], "sites_fractional": [["Mg", 0.6786, 0.0223, 0.3627], ["O", 0.839, 0.0709, 0.3856], ["Al", 0.8756, 0.433, 0.9429], ["Mg", 0.7996, 0.5233, 0.4198], ["O", 0.9875, 0.3112, 0.437], ["O", 0.9149, 0.9387, 0.1199], ["Al", 0.0688, 0.2866, 0.7826], ["O", 0.9484, 0.565, 0.503], ["N", 0.0532, 0.5329, 0.2517], ["O", 0.3458, 0.9281, 0.0325], ["Mg", 0.6497, 0.315, 0.8935], ["Mg", 0.3382, 0.1188, 0.3015], ["Al", 0.2376, 0.3007, 0.108], ["N", 0.4236, 0.8129, 0.812], ["O", 0.1787, 0.7427, 0.8529], ["O", 0.6862, 0.2442, 0.3952], ["Al", 0.1708, 0.0966, 0.9429], ["Al", 0.5709, 0.8156, 0.8661], ["O", 0.6446, 0.051, 0.5358], ["O", 0.9941, 0.0586, 0.5569], ["Mg", 0.9457, 0.9464, 0.9311], ["Mg", 0.6772, 0.5522, 0.839], ["Al", 0.4409, 0.239, 0.5393], ["N", 0.6052, 0.6769, 0.9347], ["Mg", 0.1707, 0.8941, 0.3772], ["Al", 0.7023, 0.5763, 0.6214], ["Al", 0.4502, 0.5666, 0.2737], ["N", 0.3644, 0.6657, 0.5884], ["O", 0.5307, 0.5671, 0.1488], ["O", 0.7285, 0.0298, 0.1908], ["Al", 0.5016, 0.2192, 0.0934], ["Al", 0.5079, 0.3956, 0.6791], ["O", 0.9089, 0.1848, 0.1915], ["N", 0.371, 0.3827, 0.5871], ["Al", 0.6541, 0.0522, 0.9037], ["O", 0.0093, 0.9523, 0.3271], ["O", 0.4677, 0.8569, 0.1953], ["O", 0.6994, 0.7881, 0.1493], ["O", 0.0513, 0.7215, 0.0691], ["Al", 0.0358, 0.4415, 0.5287], ["O", 0.4862, 0.4375, 0.3467], ["O", 0.9984, 0.3434, 0.9144], ["O", 0.5062, 0.688, 0.3391], ["N", 0.2152, 0.3528, 0.7992], ["O", 0.7791, 0.4036, 0.8122], ["Mg", 0.187, 0.5804, 0.1338], ["Al", 0.9345, 0.6718, 0.9833], ["Al", 0.6931, 0.1947, 0.541], ["O", 0.2943, 0.5699, 0.2783], ["O", 0.8112, 0.4329, 0.2743], ["Mg", 0.7029, 0.4342, 0.1244], ["Al", 0.7281, 0.6999, 0.0285], ["Al", 0.5636, 0.3075, 0.3287], ["O", 0.144, 0.1887, 0.0606], ["Al", 0.8933, 0.0375, 0.2391], ["Al", 0.5179, 0.5614, 0.0002], ["Mg", 0.8262, 0.8063, 0.7532], ["O", 0.1262, 0.9462, 0.9648], ["O", 0.6609, 0.8543, 0.3692], ["Mg", 0.4379, 0.1551, 0.7895], ["O", 0.9817, 0.5611, 0.8865], ["Mg", 0.0875, 0.3666, 0.3041], ["O", 0.2833, 0.0112, 0.4223], ["N", 0.8333, 0.5676, 0.0634], ["O", 0.1929, 0.4347, 0.0546], ["Al", 0.1589, 0.7984, 0.9927], ["Al", 0.3008, 0.5276, 0.5706], ["O", 0.2361, 0.2864, 0.264], ["O", 0.8278, 0.2251, 0.6095], ["N", 0.9866, 0.3928, 0.6732], ["Al", 0.1571, 0.5932, 0.3598], ["Al", 0.3621, 0.802, 0.6688], ["O", 0.1135, 0.7317, 0.4118], ["Al", 0.9822, 0.2099, 0.5584], ["Al", 0.5877, 0.7838, 0.2537], ["N", 0.6017, 0.9305, 0.9849], ["O", 0.7577, 0.4461, 0.5647], ["O", 0.4559, 0.9076, 0.5873], ["O", 0.6177, 0.4508, 0.9741], ["O", 0.5858, 0.0745, 0.7684], ["Mg", 0.3389, 0.6836, 0.8874], ["Mg", 0.0802, 0.0342, 0.7005], ["O", 0.0551, 0.6937, 0.6524], ["Mg", 0.3181, 0.9358, 0.8637], ["O", 0.0571, 0.1355, 0.8431], ["Al", 0.9271, 0.9669, 0.4594], ["Al", 0.7574, 0.9208, 0.0713], ["N", 0.8365, 0.7937, 0.9474], ["Mg", 0.357, 0.3768, 0.9033], ["Mg", 0.5096, 0.7188, 0.5], ["Mg", 0.7464, 0.1762, 0.0974], ["O", 0.8, 0.0536, 0.9574], ["Al", 0.5886, 0.9682, 0.6536], ["O", 0.3906, 0.5356, 0.9258], ["O", 0.583, 0.5235, 0.698], ["Al", 0.9974, 0.7126, 0.5116], ["Al", 0.3202, 0.0039, 0.5706], ["O", 0.4439, 0.2239, 0.3884], ["Al", 0.26, 0.2776, 0.6673], ["Mg", 0.0295, 0.8389, 0.1982], ["Al", 0.8979, 0.5562, 0.2195], ["O", 0.6046, 0.2914, 0.1824], ["O", 0.3794, 0.2932, 0.0524], ["N", 0.1818, 0.4775, 0.4716], ["O", 0.9877, 0.8947, 0.7664], ["Al", 0.3253, 0.827, 0.1453], ["Mg", 0.3238, 0.3855, 0.3777], ["O", 0.8306, 0.6612, 0.3162], ["Al", 0.771, 0.7602, 0.4202], ["O", 0.1175, 0.2147, 0.6378], ["O", 0.3059, 0.1011, 0.8767], ["O", 0.1999, 0.8553, 0.2182], ["O", 0.4912, 0.318, 0.809], ["N", 0.8834, 0.8241, 0.5092], ["Mg", 0.9577, 0.5726, 0.7181], ["O", 0.6014, 0.1781, 0.9825], ["O", 0.6611, 0.8604, 0.7374], ["N", 0.227, 0.9085, 0.669], ["Al", 0.1121, 0.8088, 0.7305], ["O", 0.8067, 0.3202, 0.0273], ["O", 0.2776, 0.7126, 0.0546], ["Al", 0.832, 0.3677, 0.6713], ["Mg", 0.8438, 0.269, 0.3289], ["Mg", 0.1249, 0.4615, 0.9065], ["O", 0.4565, 0.0944, 0.1687], ["O", 0.6797, 0.6614, 0.5015], ["Al", 0.4838, 0.9659, 0.0845], ["Mg", 0.9735, 0.2276, 0.0353], ["N", 0.3556, 0.1477, 0.6302], ["O", 0.5783, 0.2802, 0.5967], ["O", 0.7959, 0.6332, 0.726]]}, "structure_after_r2scan": {"lattice_angstrom": [[11.285, -0.062, 0.01], [-0.062, 11.585, -0.007], [0.01, -0.007, 11.751]], "sites_fractional": [["Mg", 0.6751, 0.024, 0.3652], ["O", 0.84, 0.071, 0.3842], ["Al", 0.8771, 0.4356, 0.9433], ["Mg", 0.7989, 0.5258, 0.4204], ["O", 0.9875, 0.3147, 0.4356], ["O", 0.9058, 0.9378, 0.1255], ["Al", 0.0686, 0.2908, 0.7794], ["O", 0.9524, 0.5693, 0.5016], ["N", 0.049, 0.5407, 0.2564], ["O", 0.3285, 0.8992, 0.0301], ["Mg", 0.653, 0.3123, 0.8937], ["Mg", 0.3321, 0.1174, 0.3005], ["Al", 0.2356, 0.3004, 0.1104], ["N", 0.4248, 0.8086, 0.8053], ["O", 0.1837, 0.7672, 0.8637], ["O", 0.6876, 0.2433, 0.3958], ["Al", 0.169, 0.0995, 0.9406], ["Al", 0.5706, 0.8141, 0.8659], ["O", 0.6484, 0.051, 0.5389], ["O", 0.0006, 0.0594, 0.5504], ["Mg", 0.9419, 0.9442, 0.9345], ["Mg", 0.6727, 0.5522, 0.8383], ["Al", 0.4445, 0.2331, 0.5395], ["N", 0.5996, 0.6757, 0.9372], ["Mg", 0.1738, 0.8908, 0.3731], ["Al", 0.7026, 0.5784, 0.6223], ["Al", 0.4519, 0.5621, 0.2708], ["N", 0.3691, 0.6664, 0.5788], ["O", 0.5326, 0.551, 0.1469], ["O", 0.7191, 0.0332, 0.194], ["Al", 0.495, 0.2145, 0.0915], ["Al", 0.5124, 0.3915, 0.6762], ["O", 0.9064, 0.1869, 0.1907], ["N", 0.374, 0.379, 0.5834], ["Al", 0.6497, 0.0516, 0.9065], ["O", 0.0134, 0.9557, 0.3225], ["O", 0.467, 0.8574, 0.1952], ["O", 0.699, 0.7898, 0.1459], ["O", 0.0548, 0.7305, 0.0692], ["Al", 0.0378, 0.4454, 0.5291], ["O", 0.4848, 0.4346, 0.3461], ["O", 0.9983, 0.3433, 0.9111], ["O", 0.5139, 0.6843, 0.3314], ["N", 0.2215, 0.3492, 0.7999], ["O", 0.7809, 0.4041, 0.8118], ["Mg", 0.1766, 0.5816, 0.1352], ["Al", 0.9401, 0.6744, 0.9842], ["Al", 0.6993, 0.1942, 0.5396], ["O", 0.2956, 0.5845, 0.274], ["O", 0.8035, 0.4353, 0.2738], ["Mg", 0.6931, 0.4372, 0.122], ["Al", 0.7277, 0.7005, 0.0272], ["Al", 0.5644, 0.3056, 0.3278], ["O", 0.1422, 0.1903, 0.0574], ["Al", 0.8911, 0.04, 0.2388], ["Al", 0.512, 0.557, 0.0004], ["Mg", 0.8277, 0.8041, 0.7612], ["O", 0.1141, 0.9574, 0.9739], ["O", 0.6614, 0.8557, 0.3706], ["Mg", 0.437, 0.1511, 0.7885], ["O", 0.9894, 0.5619, 0.8919], ["Mg", 0.0915, 0.3769, 0.3051], ["O", 0.2865, 0.0082, 0.4228], ["N", 0.8333, 0.5696, 0.0631], ["O", 0.1766, 0.4305, 0.0675], ["Al", 0.1734, 0.8179, 0.0077], ["Al", 0.3074, 0.5266, 0.5638], ["O", 0.2368, 0.2839, 0.2644], ["O", 0.8347, 0.2283, 0.6089], ["N", 0.9918, 0.4037, 0.6746], ["Al", 0.1599, 0.5986, 0.3597], ["Al", 0.3655, 0.7979, 0.664], ["O", 0.1236, 0.7333, 0.4213], ["Al", 0.9857, 0.2089, 0.5503], ["Al", 0.5918, 0.7878, 0.2529], ["N", 0.5917, 0.9302, 0.9848], ["O", 0.759, 0.4489, 0.5656], ["O", 0.4598, 0.9074, 0.586], ["O", 0.6122, 0.4478, 0.9687], ["O", 0.5888, 0.0732, 0.7699], ["Mg", 0.3389, 0.6858, 0.8931], ["Mg", 0.0777, 0.0361, 0.6976], ["O", 0.0578, 0.697, 0.6602], ["Mg", 0.3099, 0.9265, 0.8523], ["O", 0.0626, 0.1395, 0.8338], ["Al", 0.9316, 0.9678, 0.4544], ["Al", 0.7488, 0.9265, 0.0756], ["N", 0.8373, 0.7909, 0.9449], ["Mg", 0.3667, 0.372, 0.8987], ["Mg", 0.5131, 0.7239, 0.49], ["Mg", 0.7418, 0.1785, 0.0999], ["O", 0.7964, 0.0526, 0.9636], ["Al", 0.593, 0.9678, 0.6567], ["O", 0.3814, 0.5325, 0.9249], ["O", 0.581, 0.5232, 0.6976], ["Al", 0.0041, 0.715, 0.5185], ["Al", 0.3215, 0.0015, 0.5703], ["O", 0.4435, 0.2201, 0.3897], ["Al", 0.263, 0.2787, 0.6667], ["Mg", 0.0228, 0.8385, 0.1973], ["Al", 0.8921, 0.5593, 0.219], ["O", 0.6001, 0.2838, 0.1833], ["O", 0.3781, 0.2979, 0.0507], ["N", 0.1865, 0.4768, 0.4647], ["O", 0.9851, 0.8999, 0.7674], ["Al", 0.3284, 0.8012, 0.1552], ["Mg", 0.3255, 0.3729, 0.3867], ["O", 0.8238, 0.6628, 0.3143], ["Al", 0.7739, 0.7611, 0.4204], ["O", 0.1173, 0.2236, 0.6323], ["O", 0.3132, 0.09, 0.8857], ["O", 0.1989, 0.845, 0.2169], ["O", 0.4967, 0.3131, 0.8034], ["N", 0.8906, 0.8255, 0.5042], ["Mg", 0.9626, 0.5739, 0.7262], ["O", 0.5974, 0.1774, 0.9828], ["O", 0.6649, 0.8617, 0.741], ["N", 0.2283, 0.9085, 0.6692], ["Al", 0.1117, 0.8143, 0.7377], ["O", 0.805, 0.3227, 0.0276], ["O", 0.2802, 0.6964, 0.0585], ["Al", 0.8348, 0.3721, 0.6711], ["Mg", 0.8446, 0.2742, 0.3249], ["Mg", 0.1345, 0.4568, 0.9116], ["O", 0.4364, 0.09, 0.1581], ["O", 0.6819, 0.6629, 0.5034], ["Al", 0.4654, 0.9603, 0.0781], ["Mg", 0.9727, 0.2358, 0.0384], ["N", 0.3552, 0.1452, 0.631], ["O", 0.5836, 0.2777, 0.5955], ["O", 0.7967, 0.6334, 0.728]]}, "run_times": ["r²SCAN and HSE06 on the channel's crystal in our DFT code (4 atoms): 11 s on 16 vCPUs (Intel Xeon).", "melt, quench and vibrations of the glass with PET-MAD, 6 runs (131 atoms): 2,327 to 3,266 s each on 4 vCPUs (AMD EPYC).", "r²SCAN relaxation of the glass in our DFT code, 6 runs (131 atoms): 96 to 586 s each on 16 vCPUs (AMD EPYC, Intel Xeon).", "levels of the glass in our DFT code, once with HSE06 and twice with dielectric-dependent PBE0, 6 runs (131 atoms): 287 to 531 s each on 16 vCPUs (AMD EPYC, Intel Xeon).", "melt and quench of the insulator on the channel with PET-MAD, 10 runs (318 atoms): 1,454 to 3,241 s each on 16 vCPUs (AMD EPYC, Intel Xeon).", "r²SCAN relaxation of the stack in our DFT code, 10 runs (408 atoms): 329 to 1,126 s each on 16 vCPUs (AMD EPYC, Intel Xeon)."]}